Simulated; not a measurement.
{"material": "Pb(001) on WB(110) (α-MoB structure)", "family": "metal films on borides", "design": {"metal": "Pb(001)", "substrate": "WB(110)"}, "interface": "Pb(001) on WB(110) (α-MoB structure)", "metal_structure": "fcc", "model": "A clean film on a clean face, at 0 K. It is strained to a common cell with at least six of its atoms to a layer, and never to a smaller one or a multiple of that, even where the two lattices match, so it usually meets the face at many different sites. The work of adhesion is the work to part them, or twice the metal's surface energy if that is less. The contact angle follows from it by the Young–Dupré equation.", "method": "r²SCAN+rVV10 with PAW at 450 eV, in the DFT code. The learned potential PET-MAD searched for the face's reconstruction and the film's placing, and DFT relaxed the lowest that it found, with the ceramic's lower half held and the film's outer layers rigid. There is no dipole correction. Each material's crystal and surface energy, and an insulator's band edges, were calculated once beforehand, and aren't among this design's timed runs.", "check_against_measurements": {"summary": "The work of adhesion was compared with published wetting, mostly read at second hand (Samsonov 1973, Passerone 2006 and 2007, and others). Nearly all is of liquid drops, whose works were divided by 0.78, the median ratio of the liquids' measured tensions to the calculated surface energies. On 18 pairs, changes were 1.21 J/m² off, against 1.36 for predicting none. All 18 were calculated to wet fully, though 13 were measured at over 90°, perhaps on oxidised faces. Each value is then twice the metal's surface energy, whatever the substrate. With one disputed pair, Cu on TiB₂, the method is no better than predicting no change. The height is unchecked. Those pairs are all on TiB₂, ZrB₂ and HfB₂, so the other borides are unchecked, as are films of Sb, Bi and compounds.", "properties": {"work of adhesion": {"bar": "missed, with an error in a change of 1.21 J/m² where at most 0.45 was allowed, and 55% of signs right where 80% were needed", "least_change_taken_as_resolved": "1.3 J/m²"}}}, "work_of_adhesion_J_per_m2": 0.93, "work_to_part_J_per_m2": 1.42, "work_to_part_before_sides_relax_J_per_m2": 1.97, "work_to_part_by_PET_MAD_J_per_m2": 1.14, "given_back_as_sides_relax_J_per_m2": {"film": 0.34, "ceramic": 0.2}, "contact_angle_degrees": 0, "metal_surface_energy_J_per_m2": 0.47, "ceramic_surface_energy_mean_of_both_faces_J_per_m2": 2.87, "first_layer_above_highest_ceramic_atom_angstrom": 2.18, "first_layer_to_nearest_ceramic_atom": {"Pb–W": {"least_angstrom": 2.93, "mean_angstrom": 3.07, "film_atoms": 9, "film_atoms_near_the_least": 9, "near_means_within_angstrom": 0.35}, "Pb–B": {"least_angstrom": 2.45, "mean_angstrom": 2.73, "film_atoms": 9, "film_atoms_near_the_least": 5, "near_means_within_angstrom": 0.35}}, "in_the_top_angstrom_of_a_cell_of_the_bare_face": "4 B and 2 W", "area_angstrom2": 111.8, "film_principal_strains": [0.0587, -0.044], "angle_as_laid_between_film_shortest_in_plane_bond_and_face_shortest_repeat_degrees": 32.5, "k_mesh": [3, 3, 1], "crystals": ["WB is indexed in I41/amd, with a = 3.124 Å, c = 16.869 Å, as DFT relaxed it. It started from the Crystallography Open Database's entry 9008954, which PET-MAD relaxed first."], "structure_relaxed_by_PET_MAD": {"cell_angstrom": [[-6.481, -8.547, 0.0], [9.838, -4.273, 0.0], [0.0, 0.0, 28.751]], "elements": ["W", "W", "W", "W", "W", "W", "B", "B", "B", "B", "B", "B", "W", "W", "W", "W", "W", "W", "B", "B", "B", "B", "B", "B", "W", "W", "W", "W", "W", "W", "B", "B", "B", "B", "B", "B", "W", "W", "W", "W", "W", "W", "B", "B", "B", "B", "B", "B", "W", "W", "W", "W", "W", "W", "B", "B", "B", "B", "B", "B", "W", "W", "W", "W", "W", "W", "B", "B", "B", "B", "B", "B", "W", "W", "W", "W", "W", "W", "B", "B", "B", "B", "B", "B", "W", "W", "W", "W", "W", "W", "B", "B", "B", "B", "B", "B", "Pb", "Pb", "Pb", "Pb", "Pb", "Pb", "Pb", "Pb", "Pb", "Pb", "Pb", "Pb", "Pb", "Pb", "Pb", "Pb", "Pb", "Pb", "Pb", "Pb", "Pb", "Pb", "Pb", "Pb", "Pb", "Pb", "Pb", "Pb", "Pb", "Pb", "Pb", "Pb", "Pb", "Pb", "Pb", "Pb"], "positions_angstrom": [[3.903, -11.533, 5.686], [2.784, -7.26, 5.686], [1.665, -2.986, 5.686], [0.576, -5.558, 5.686], [-0.543, -1.284, 5.686], [1.695, -9.831, 5.686], [0.489, -7.843, 5.5], [-0.63, -3.57, 5.5], [8.089, -3.57, 5.5], [3.99, -9.248, 5.501], [2.871, -4.975, 5.501], [-4.729, -9.248, 5.501], [-3.293, -7.702, 6.635], [5.425, -7.702, 6.635], [4.306, -3.428, 6.635], [-2.068, -5.117, 6.636], [6.651, -5.117, 6.636], [-0.948, -9.39, 6.636], [-1.029, -7.15, 6.113], [-2.148, -2.877, 6.113], [6.571, -2.877, 6.113], [5.512, -9.94, 6.105], [4.392, -5.667, 6.105], [-3.207, -9.94, 6.105], [3.342, -9.415, 7.755], [2.223, -5.141, 7.755], [1.104, -0.868, 7.755], [1.133, -7.679, 7.755], [0.014, -3.406, 7.755], [2.252, -11.952, 7.755], [-0.125, -5.741, 7.761], [8.594, -5.741, 7.761], [0.994, -10.014, 7.761], [-5.237, -7.08, 7.761], [3.482, -7.08, 7.761], [2.363, -2.806, 7.761], [-3.826, -5.568, 8.805], [4.893, -5.568, 8.805], [-2.707, -9.842, 8.805], [-1.536, -7.252, 8.805], [7.183, -7.252, 8.805], [6.064, -2.978, 8.805], [-1.43, -4.941, 8.805], [7.288, -4.941, 8.805], [-0.311, -9.214, 8.805], [-3.932, -7.879, 8.805], [4.787, -7.879, 8.805], [3.668, -3.606, 8.805], [3.939, -11.533, 9.965], [2.82, -7.258, 9.967], [1.705, -2.985, 9.961], [0.536, -5.564, 9.961], [-0.584, -1.283, 9.952], [1.653, -9.835, 9.971], [0.433, -7.872, 9.978], [-0.692, -3.603, 9.964], [8.03, -3.594, 9.976], [4.05, -9.217, 9.966], [2.931, -4.946, 9.966], [-4.664, -9.217, 9.956], [-3.242, -7.678, 10.993], [5.474, -7.683, 10.994], [4.351, -3.41, 11.002], [-2.122, -5.138, 10.986], [6.604, -5.137, 10.991], [-0.999, -9.406, 10.99], [-0.868, -7.073, 11.014], [-1.988, -2.799, 11.015], [0.25, -11.349, 11.02], [5.342, -10.019, 11.032], [4.226, -5.744, 11.028], [3.112, -1.472, 11.016], [3.38, -9.386, 12.116], [2.27, -5.111, 12.123], [1.151, -0.861, 12.097], [1.084, -7.696, 12.146], [-0.02, -3.425, 12.102], [2.201, -11.975, 12.155], [-0.026, -5.692, 12.404], [8.594, -5.724, 12.245], [1.063, -9.978, 12.425], [-5.296, -7.121, 12.339], [3.393, -7.13, 12.415], [2.284, -2.852, 12.416], [-3.816, -5.552, 13.164], [4.921, -5.561, 13.152], [-2.705, -9.815, 13.136], [-1.56, -7.258, 13.13], [7.151, -7.288, 13.126], [6.007, -3.015, 13.12], [-1.434, -4.979, 13.136], [7.235, -4.984, 13.21], [-0.376, -9.292, 13.179], [-3.944, -7.866, 13.167], [4.786, -7.862, 13.178], [3.689, -3.569, 13.218], [3.406, -10.604, 14.878], [2.95, -14.274, 14.731], [1.852, -17.682, 15.587], [0.308, -8.472, 15.423], [-0.263, -12.641, 15.893], [-1.105, -16.025, 15.701], [6.565, -11.904, 15.621], [-3.306, -11.008, 15.866], [-4.056, -14.385, 15.039], [6.264, -9.697, 18.368], [5.105, -13.125, 18.295], [4.187, -16.383, 17.978], [2.974, -8.327, 18.102], [2.081, -11.562, 18.086], [1.014, -14.87, 18.209], [-0.224, -6.832, 18.36], [-1.218, -10.162, 18.222], [-2.468, -13.533, 18.226], [4.106, -10.631, 20.774], [3.038, -13.955, 20.774], [1.971, -17.279, 20.774], [0.826, -9.207, 20.774], [-0.241, -12.531, 20.774], [-1.308, -15.854, 20.774], [7.385, -12.056, 20.774], [-3.52, -11.106, 20.774], [-4.587, -14.43, 20.774], [6.279, -9.682, 23.251], [5.212, -13.005, 23.251], [4.145, -16.329, 23.251], [3.0, -8.257, 23.251], [1.932, -11.581, 23.251], [0.865, -14.905, 23.251], [-0.28, -6.833, 23.251], [-1.347, -10.156, 23.251], [-2.414, -13.48, 23.251]]}, "structure_relaxed_by_DFT": {"cell_angstrom": [[-6.481, -8.547, 0.0], [9.838, -4.273, 0.0], [0.0, 0.0, 28.751]], "elements": ["W", "W", "W", "W", "W", "W", "B", "B", "B", "B", "B", "B", "W", "W", "W", "W", "W", "W", "B", "B", "B", "B", "B", "B", "W", "W", "W", "W", "W", "W", "B", "B", "B", "B", "B", "B", "W", "W", "W", "W", "W", "W", "B", "B", "B", "B", "B", "B", "W", "W", "W", "W", "W", "W", "B", "B", "B", "B", "B", "B", "W", "W", "W", "W", "W", "W", "B", "B", "B", "B", "B", "B", "W", "W", "W", "W", "W", "W", "B", "B", "B", "B", "B", "B", "W", "W", "W", "W", "W", "W", "B", "B", "B", "B", "B", "B", "Pb", "Pb", "Pb", "Pb", "Pb", "Pb", "Pb", "Pb", "Pb", "Pb", "Pb", "Pb", "Pb", "Pb", "Pb", "Pb", "Pb", "Pb", "Pb", "Pb", "Pb", "Pb", "Pb", "Pb", "Pb", "Pb", "Pb", "Pb", "Pb", "Pb", "Pb", "Pb", "Pb", "Pb", "Pb", "Pb"], "positions_angstrom": [[3.903, -11.533, 5.686], [2.784, -7.26, 5.686], [1.665, -2.986, 5.686], [0.576, -5.558, 5.686], [-0.543, -1.284, 5.686], [1.695, -9.831, 5.686], [0.489, -7.843, 5.5], [-0.63, -3.57, 5.5], [8.089, -3.57, 5.5], [3.99, -9.248, 5.501], [2.871, -4.975, 5.501], [-4.729, -9.248, 5.501], [-3.293, -7.702, 6.635], [5.425, -7.702, 6.635], [4.306, -3.428, 6.635], [-2.068, -5.117, 6.636], [6.651, -5.117, 6.636], [-0.948, -9.39, 6.636], [-1.029, -7.15, 6.113], [-2.148, -2.877, 6.113], [6.571, -2.877, 6.113], [5.512, -9.94, 6.105], [4.392, -5.667, 6.105], [-3.207, -9.94, 6.105], [3.342, -9.415, 7.755], [2.223, -5.141, 7.755], [1.104, -0.868, 7.755], [1.133, -7.679, 7.755], [0.014, -3.406, 7.755], [2.252, -11.952, 7.755], [-0.125, -5.741, 7.761], [8.594, -5.741, 7.761], [0.994, -10.014, 7.761], [-5.237, -7.08, 7.761], [3.482, -7.08, 7.761], [2.363, -2.806, 7.761], [-3.826, -5.568, 8.805], [4.893, -5.568, 8.805], [-2.707, -9.842, 8.805], [-1.536, -7.252, 8.805], [7.183, -7.252, 8.805], [6.064, -2.978, 8.805], [-1.43, -4.941, 8.805], [7.288, -4.941, 8.805], [-0.311, -9.214, 8.805], [-3.932, -7.879, 8.805], [4.787, -7.879, 8.805], [3.668, -3.606, 8.805], [3.93, -11.534, 9.954], [2.813, -7.262, 9.967], [1.693, -2.99, 9.961], [0.547, -5.565, 9.956], [-0.578, -1.283, 9.947], [1.665, -9.834, 9.958], [0.44, -7.869, 9.971], [-0.684, -3.602, 9.966], [8.036, -3.592, 9.968], [4.044, -9.223, 9.964], [2.924, -4.952, 9.968], [-4.677, -9.227, 9.957], [-3.244, -7.684, 10.981], [5.472, -7.682, 10.984], [4.35, -3.411, 10.986], [-2.118, -5.136, 10.985], [6.6, -5.134, 10.986], [-0.998, -9.407, 10.982], [-0.877, -7.076, 11.0], [-1.991, -2.797, 11.005], [0.246, -11.344, 11.0], [5.345, -10.023, 11.013], [4.23, -5.746, 11.015], [3.113, -1.475, 10.999], [3.382, -9.378, 12.118], [2.276, -5.104, 12.13], [1.16, -0.848, 12.104], [1.069, -7.716, 12.127], [-0.035, -3.439, 12.108], [2.192, -11.988, 12.134], [0.001, -5.7, 12.451], [8.607, -5.73, 12.246], [1.072, -9.99, 12.432], [-5.293, -7.11, 12.311], [3.386, -7.119, 12.414], [2.263, -2.848, 12.445], [-3.805, -5.552, 13.132], [4.929, -5.556, 13.143], [-2.693, -9.827, 13.113], [-1.555, -7.263, 13.124], [7.159, -7.278, 13.137], [6.01, -3.011, 13.102], [-1.442, -4.985, 13.156], [7.255, -4.98, 13.21], [-0.377, -9.288, 13.191], [-3.932, -7.865, 13.156], [4.798, -7.863, 13.164], [3.698, -3.57, 13.21], [3.345, -10.589, 14.86], [3.016, -14.264, 14.748], [1.885, -17.565, 15.599], [0.414, -8.517, 15.425], [-0.218, -12.61, 15.824], [-1.14, -15.952, 15.625], [6.608, -11.808, 15.587], [-3.294, -10.976, 15.791], [-4.149, -14.262, 15.061], [6.244, -9.584, 18.26], [5.147, -13.176, 18.169], [4.139, -16.32, 17.778], [2.965, -8.215, 17.824], [2.105, -11.485, 17.958], [0.936, -14.806, 18.113], [-0.222, -6.842, 18.246], [-1.199, -10.166, 18.086], [-2.545, -13.438, 18.076], [4.11, -10.62, 20.622], [3.043, -13.944, 20.622], [1.976, -17.268, 20.622], [0.83, -9.196, 20.622], [-0.237, -12.52, 20.622], [-1.304, -15.844, 20.622], [7.389, -12.045, 20.622], [-3.516, -11.095, 20.622], [-4.583, -14.419, 20.622], [6.283, -9.671, 23.098], [5.216, -12.995, 23.098], [4.149, -16.318, 23.098], [3.004, -8.246, 23.098], [1.937, -11.57, 23.098], [0.869, -14.894, 23.098], [-0.276, -6.822, 23.098], [-1.343, -10.146, 23.098], [-2.41, -13.469, 23.098]]}, "work_of_adhesion_is_capped": "The calculated work to part is larger than the metal's own work of cohesion, so the work of adhesion is the latter. The work to part is the interface's, and a margin of under about 0.1 J/m² doesn't settle which would break first.", "run_times": ["search of a film's placings with PET-MAD (132 atoms): 67 s on 16 vCPUs (Intel Xeon).", "r²SCAN+rVV10 relaxation of a slab, 5 runs (36 to 132 atoms): 43 to 673 s each on 16 vCPUs (AMD EPYC, Intel Xeon)."]}